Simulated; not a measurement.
{"formula": "CaMn2Bi2", "space_group": "P2_1/m", "property": "phonon spectrum", "method": {"name": "harmonic phonons by finite displacements in r²SCAN", "program": "The DFT code for the forces and phonopy 4.13 for the interpolation, with our own scripts for the force constants and sums", "known_error": "In our tests of r²SCAN on magnetic insulators, mostly with a U, the highest optical frequency at Γ, without any longitudinal shift, was typically 1% from the measured one and at worst 35% (17 crystals), and the entropy, which lacks the spins' part, up to 22% too low (4)."}, "notes": ["The force constants are from frozen waves at 8 distinct wavevectors, on a superlattice that is at least 8 Å across. The softest waves were calculated again with more k-points.", "On a superlattice under 10 Å across the displacements may be off by 5% or more, since it has few of the long waves on which they rest.", "The sums over the modes are given whether or not the crystal survives to each temperature, and leave out anharmonicity, thermal expansion and the spins' part.", "An instability between the calculated wavevectors could be missed, as could a weak one to a uniform strain.", "The Debye temperature is that of a Debye spectrum with the same mean frequency, and can lie far from the usual one, which rests on the sound waves.", "The dispersion's lines are in the reciprocal axes of the conventional cell, and run from Γ up to the wave that doubles the primitive cell. A point with * is interpolated, which is least sure for the lowest branches, and can make a real mode imaginary. On a superlattice under 10 Å across, a low mode with * can be off by half or more, as one was in our test of HfVGe. Without the LO–TO splitting, its longitudinal modes may be too low at ζ = 0, and any interpolated point is less sure.", "Wavevectors q are in the reciprocal axes of the conventional cell.", "The vibrations are calculated without spin–orbit coupling, which can shift them with such heavy atoms.", "The remaining notes are on the crystal's structure and ground state.", "Without spin–orbit coupling, the gap in r²SCAN of a compound of Pb, Bi or Po can be far wider than the real one, as it is in PbTe and Bi₂Te₃.", "With spin–orbit coupling a gap in r²SCAN is usually too narrow, so it needn't be nearer the real one than the gap without.", "r²SCAN can choose the wrong magnetic order, or give one to a crystal that really has none."], "caution": "Some of these results are doubtful; see the notes after them.", "values": {"has_imaginary_modes": false, "highest_frequency_cm-1": 199, "optical_frequencies_at_gamma_cm-1": [37, 46, 49, 49, 58, 60, 65, 76, 92, 109, 118, 120, 122, 127, 137, 137, 143, 148, 149, 152, 158, 160, 163, 169, 183, 189, 195], "frequencies_at_zone_boundary_cm-1": {"q = (1/2, 0, 0)": [17, 37, 38, 39, 43, 44, 52, 54, 60, 65, 68, 95, 113, 118, 120, 122, 127, 135, 139, 143, 145, 154, 154, 158, 161, 166, 178, 182, 192, 199], "q = (1/2, 0, 1/2)": [25, 34, 34, 40, 45, 47, 50, 52, 66, 67, 75, 90, 114, 120, 121, 121, 131, 134, 143, 144, 147, 150, 154, 155, 160, 164, 171, 174, 187, 199], "q = (0, 0, 1/2)": [26, 30, 35, 38, 47, 50, 53, 54, 61, 61, 70, 91, 112, 118, 122, 126, 126, 136, 139, 144, 148, 149, 158, 158, 159, 163, 168, 178, 191, 195], "q = (1/2, 1/2, 1/2)": [36, 36, 41, 41, 56, 56, 57, 57, 67, 67, 87, 87, 107, 107, 126, 126, 132, 132, 147, 147, 150, 150, 160, 160, 163, 163, 178, 178, 182, 182], "q = (0, 1/2, 0)": [38, 38, 52, 52, 53, 53, 62, 62, 64, 64, 86, 86, 108, 108, 123, 123, 138, 138, 138, 138, 152, 152, 159, 159, 162, 162, 178, 178, 183, 183], "q = (0, 1/2, 1/2)": [43, 43, 46, 46, 53, 53, 57, 57, 63, 63, 84, 84, 108, 108, 123, 123, 137, 137, 139, 139, 150, 150, 157, 157, 169, 169, 178, 178, 185, 185], "q = (1/2, 1/2, 0)": [44, 44, 50, 50, 52, 52, 59, 59, 63, 63, 83, 83, 110, 110, 123, 123, 136, 136, 147, 147, 149, 149, 155, 155, 162, 162, 178, 178, 182, 182]}, "dispersion_cm-1": {"(ζ, 0, 0)": {"ζ = 0": [0, 0, 0, 37, 46, 49, 49, 58, 60, 65, 76, 92, 109, 118, 120, 122, 127, 137, 137, 143, 149, 149, 152, 158, 160, 163, 169, 183, 189, 195], "ζ = 1/4*": [11, 21, 35, 38, 45, 47, 50, 51, 58, 68, 73, 94, 111, 119, 119, 122, 126, 136, 138, 143, 149, 150, 155, 157, 160, 166, 172, 186, 188, 197], "ζ = 1/2": [17, 37, 38, 39, 43, 44, 52, 54, 60, 65, 68, 95, 113, 118, 120, 122, 127, 135, 139, 143, 145, 154, 154, 158, 161, 166, 178, 182, 192, 199]}, "(0, ζ, 0)": {"ζ = 0": [0, 0, 0, 37, 46, 49, 49, 58, 60, 65, 76, 92, 109, 118, 120, 122, 127, 137, 137, 143, 149, 149, 152, 158, 160, 163, 169, 183, 189, 195], "ζ = 1/4*": [19, 35, 43, 49, 50, 52, 54, 58, 63, 66, 78, 90, 109, 113, 121, 122, 133, 133, 138, 145, 150, 152, 155, 160, 161, 167, 172, 175, 184, 190], "ζ = 1/2": [38, 38, 52, 52, 53, 53, 62, 62, 64, 64, 86, 86, 108, 108, 123, 123, 138, 138, 138, 138, 152, 152, 159, 159, 162, 162, 178, 178, 183, 183]}, "(0, 0, ζ)": {"ζ = 0": [0, 0, 0, 37, 46, 49, 49, 58, 60, 65, 76, 92, 109, 118, 120, 122, 127, 137, 137, 143, 149, 149, 152, 158, 160, 163, 169, 183, 189, 195], "ζ = 1/4*": [15, 19, 32, 35, 47, 48, 49, 54, 61, 66, 72, 92, 110, 118, 122, 123, 127, 136, 139, 143, 149, 149, 152, 158, 161, 164, 169, 181, 190, 195], "ζ = 1/2": [26, 30, 35, 38, 47, 50, 53, 54, 61, 61, 70, 91, 112, 118, 122, 126, 126, 136, 139, 144, 148, 149, 158, 158, 159, 163, 168, 178, 191, 195]}}, "density_of_states": {"bin_width_cm-1": 10, "percent_of_modes": [0, 1, 2, 5, 9, 11, 7, 2, 3, 1, 3, 4, 8, 6, 9, 11, 6, 6, 5, 2]}, "mean_frequency_cm-1": 112, "mean_frequency_by_element_cm-1": {"Ca": 145, "Mn": 132, "Bi": 74}, "debye_temperature_of_the_mean_frequency_K": 214, "widest_gap_cm-1": 11, "branch_groups": [{"branches": 12, "range_cm-1": [0, 95], "kinetic_energy_percent": {"Bi": 80, "Mn": 17}}, {"branches": 18, "range_cm-1": [106, 199], "kinetic_energy_percent": {"Mn": 56, "Ca": 31, "Bi": 13}}], "zero_point_energy_meV_per_atom": 20.7, "vibrational_free_energy_meV_per_atom": {"50 K": 19, "100 K": 12, "200 K": -17, "298 K": -57, "600 K": -225, "1000 K": -508}, "vibrational_entropy_J_per_K_mol_atoms": {"50 K": 8.3, "100 K": 19.5, "200 K": 34.7, "298 K": 44.2, "600 K": 61.4, "1000 K": 74.0}, "isochoric_heat_capacity_J_per_K_mol_atoms": {"50 K": 12.1, "100 K": 19.7, "200 K": 23.4, "298 K": 24.2, "600 K": 24.8, "1000 K": 24.9}, "isochoric_specific_heat_at_298_K_J_per_g_K": 0.213, "mean_on_site_force_constant_N_per_m": {"Ca": 52, "Mn": 63, "Bi": 89}, "rms_displacement_along_one_axis_at_298_K_Å": {"Ca": 0.127, "Mn": 0.131, "Bi": 0.12}, "rms_displacement_along_one_axis_at_0_K_Å": {"Ca": 0.057, "Mn": 0.053, "Bi": 0.038}, "rms_displacement_by_axis_at_298_K_Å": {"Ca": {"a": 0.119, "b": 0.134, "c": 0.129}, "Mn": {"a": 0.128, "b": 0.136, "c": 0.13}, "Bi": {"a": 0.113, "b": 0.127, "c": 0.117}}}, "structure": {"cell": {"a": 7.609, "b": 4.389, "c": 7.949, "beta": 93.73}, "sites": [["Ca", "2e", 0.0162, 0.25, 0.2475], ["Mn", "2e", 0.4961, 0.25, 0.1825], ["Mn", "2e", 0.6205, 0.25, 0.579], ["Bi", "2e", 0.2603, 0.25, 0.6115], ["Bi", "2e", 0.7373, 0.25, 0.9193]], "relaxed_in": "r²SCAN", "starting_structure": "a calculated one from the Open Quantum Materials Database"}, "ground_state": {"method": "r²SCAN", "program": "dft", "energy_above_hull_meV_per_atom": 33, "magnetic_order": "antiferromagnetic"}, "notes_on_the_results": {"notes": ["With so small a gap the electrons are smeared by 0.15 eV, as a metal's are, which can put some of them across it.", "The band gap in r²SCAN is too small for Born charges, so the LO–TO splitting is left out near Γ, and the top of each band of modes may be too low. So may the highest frequency, and any gap between the bands may be too wide or not be real.", "The zone's boundary is listed only where a wave doubles the cell. The softest mode there has 77% of its kinetic energy on Bi and 15% on Mn, and moves the atoms mostly along b.", "The forces are those of its calculated antiferromagnetic order at 0 K.", "The remaining notes are on the crystal's structure and ground state.", "The crystal lies 33 meV per atom above another structure of this formula, one from the Materials Project in space group P-3m1."]}, "run_times": {"this_property": ["r²SCAN single point, 94 runs (spin-polarised): from 44 s (10 atoms, 256 k-points) to 6.8 min (20 atoms, 256 k-points) on 16 vCPUs, summing to 3.5 h.", "phonopy, phonon spectrum and thermal properties from given force constants (10 atoms): 2 s on 4 vCPUs (AMD EPYC).", "phonopy, phonon density of states from given force constants (10 atoms): 2 s on 4 vCPUs (AMD EPYC).", "phonopy, phonon dispersion from given force constants (10 atoms): 2 s on 4 vCPUs (AMD EPYC).", "Together these used 56 vCPU-hours."]}}